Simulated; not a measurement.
{"formula": "La6Sb2AsTe3", "space_group": "C2/m", "property": "electric field gradients and quadrupole couplings", "method": {"name": "r²SCAN+rVV10", "program": "dft", "known_error": "In our tests on 74 crystals, 83 quadrupole couplings of various elements lay typically 10% from the measured ones, and within 25% four times in five, though small ones can be far off."}, "notes": ["The gradients are for atoms at rest. Vzz is the tensor's principal value of largest size. A coupling is the size of eQVzz/h, for the isotope's tabulated quadrupole moment Q (Stone, IAEA, INDC(NDS)-0833, 2021). A site's number counts its element's sites in the structure's order.", "Spin–orbit coupling is left out, which can move the gradients at and beside Sb and Te. In our tests it moved some heavy elements' by next to nothing, and Bi's in Bi₂Se₃ by over half."], "caution": "Some of these results are doubtful; see the notes after them.", "structure": {"cell": {"a": 19.877, "b": 4.542, "c": 9.137, "beta": 103.63}, "sites": [["La", "4i", 0.158, 0, 0.0833], ["La", "4i", 0.1679, 0, 0.5788], ["La", "4i", 0.4995, 0, 0.7702], ["Sb", "4i", 0.334, 0, 0.6674], ["As", "2a", 0, 0, 0], ["Te", "2c", 0, 0, 0.5], ["Te", "4i", 0.3308, 0, 0.1655]], "relaxed_in": "r²SCAN+rVV10", "starting_structure": "a calculated one from the Alexandria database"}, "values": {"sites": {"La1": {"Vzz_1e21_V_per_m2": 0.93, "asymmetry": 0.77, "isotope": "139La", "quadrupole_coupling_size_MHz": 4.62, "highest_NQR_line_MHz": 0.926}, "La2": {"Vzz_1e21_V_per_m2": 0.21, "asymmetry": 0.23, "isotope": "139La", "quadrupole_coupling_size_MHz": 1.03, "highest_NQR_line_MHz": 0.22}, "La3": {"Vzz_1e21_V_per_m2": -1.24, "asymmetry": 0.42, "isotope": "139La", "quadrupole_coupling_size_MHz": 6.19, "highest_NQR_line_MHz": 1.3}, "Sb": {"Vzz_1e21_V_per_m2": 1.62, "asymmetry": 0.21, "isotope": "121Sb", "quadrupole_coupling_size_MHz": 21.3, "highest_NQR_line_MHz": 6.32}, "As": {"Vzz_1e21_V_per_m2": -1.15, "asymmetry": 0.82, "Vzz_axis": "at 19° to its shortest bond (to La)", "isotope": "75As", "quadrupole_coupling_size_MHz": 8.67, "highest_NQR_line_MHz": 4.79}, "Te1": {"Vzz_1e21_V_per_m2": -3.35, "asymmetry": 0.24}, "Te2": {"Vzz_1e21_V_per_m2": 1.56, "asymmetry": 0.97}}}, "ground_state": {"method": "r²SCAN+rVV10", "program": "dft", "energy_above_hull_meV_per_atom": 7, "magnetic_order": "none"}, "notes_on_the_results": {"notes": ["By Löwdin's projections, As's p orbital along the axis of Vzz holds 1.32 electrons, and the two across it 1.32 each on average. These counts move charge from anions to cations, so they compare only between sites with like neighbours, and to about 0.03 electron. In our tests an imbalance of under 0.2 electron followed the gradient poorly.", "At La1, La2, La3, Sb, Te1 and Te2, a coarser mesh of k-points may change the gradient by up to a quarter, or by 0.04 × 10²¹ V/m² where it is small.", "Where the asymmetry is near 1, Vzz's sign and axis say little."]}, "run_times": {"this_property": ["r²SCAN+rVV10 single point with electric field gradients, 2 runs (12 atoms): 28 s (240 k-points) and 49 s (525 k-points) on 16 vCPUs (AMD EPYC).", "r²SCAN+rVV10 single point (12 atoms, 240 k-points): 31 s on 16 vCPUs (AMD EPYC).", "Together these used 29 vCPU-minutes."]}}